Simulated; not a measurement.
{"formula": "Ni3AuP8", "space_group": "R-3", "property": "electric field gradients and quadrupole couplings", "method": {"name": "r²SCAN", "program": "our DFT code", "known_error": "These runs use's own PAW data, which differ from the ground state's."}, "notes": ["The gradients are for atoms at rest. Vzz is the tensor's principal value of largest size. A coupling is the size of eQVzz/h, for the isotope's tabulated quadrupole moment Q (Stone, IAEA, INDC(NDS)-0833, 2021). A site's number counts its element's sites in the structure's order.", "Spin–orbit coupling is left out, which can move the gradients at and beside Au. In our tests it moved some heavy elements' by next to nothing, and Bi's in Bi₂Se₃ by over half."], "caution": "Some of these results are doubtful; see the notes after them.", "structure": {"cell": {"a": 7.874, "c": 9.614}, "sites": [["Ni", "9d", 0.5, 0, 0.5], ["Au", "3b", 0, 0, 0.5], ["P", "6c", 0, 0, 0.1155], ["P", "18f", 0.0131, 0.2703, 0.3649]], "relaxed_in": "r²SCAN", "starting_structure": "a guess, made by putting other elements into a structure that a learned potential had relaxed, and scaling its cell"}, "values": {"sites": {"Ni": {"Vzz_1e21_V_per_m2": -2.14, "asymmetry": 0.32, "isotope": "61Ni", "quadrupole_coupling_size_MHz": 8.37, "highest_NQR_line_MHz": 4.26}, "Au": {"Vzz_1e21_V_per_m2": -0.89, "asymmetry": 0.0, "Vzz_axis": "along c", "isotope": "197Au", "quadrupole_coupling_size_MHz": 11.8, "highest_NQR_line_MHz": 5.9}, "P1": {"Vzz_1e21_V_per_m2": 1.57, "asymmetry": 0.0}, "P2": {"Vzz_1e21_V_per_m2": -2.83, "asymmetry": 0.46}}}, "ground_state": {"method": "r²SCAN", "program": "our DFT code", "energy_above_hull_meV_per_atom": 52, "magnetic_order": "none"}, "notes_on_the_results": {"notes": ["By Löwdin's projections in our DFT code, Au's d orbitals hold 9.30 electrons, and dxy + dx²−y² − (dxz + dyz)/2 − dz² is −0.05, with z along the axis of Vzz. These counts move charge from anions to cations, so they compare only between sites with like neighbours, and to about 0.03 electron. A positive imbalance makes Vzz more positive, but uneven p orbitals, which aren't counted, often outweigh it.", "The gradient at Au is less sure than the known error says. Those of linear gold(I) were 11 to 38% too small, and those of square-planar gold(III) up to 1.9 mm/s off, most of all where the measured one is near zero.", "The gradient at Ni is less sure than the known error says. In our repeats of gradients over 0.3 × 10²¹ V/m² that passed our other checks, our DFT code's and VASP's sizes differed by over a quarter at 17 of 48 sites of Ni, against 4% of the sites of most other elements.", "At Ni, P1 and P2, a coarser mesh of k-points may change the gradient by up to a quarter, or by 0.04 × 10²¹ V/m² where it is small."]}, "run_times": {"this_property": ["Our DFT code, r²SCAN single point with electric field gradients (12 atoms, 1,024 k-points): 44 s on 4 vCPUs (Intel Xeon).", "Our DFT code, r²SCAN single point with electric field gradients on a coarser k-mesh as a check (12 atoms, 500 k-points): 19 s on 4 vCPUs (Intel Xeon).", "Our DFT code, r²SCAN single point (12 atoms, 500 k-points): 10 s on 16 vCPUs (AMD EPYC).", "Together these used 6.9 vCPU-minutes."]}}